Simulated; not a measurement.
{"formula": "Ca2GdO3", "space_group": "P-3m1", "property": "relaxed structure and formation energy", "method": {"name": "r²SCAN", "program": "dft", "known_error": "On oxides and halides in our tests, it missed measured formation enthalpies by 0.07 eV per atom and volumes by 1% on average. Its competing phases and elements may have used any of our builds. Put on one zero, their energies agreed within 0.13 meV per atom in nine of ten, but about one magnetic run in fifty ended in another state."}, "notes": ["A learned potential took the relaxation's first steps, and DFT finished it. No distortion of lower symmetry was looked for, except any that an order of spins or orbitals brings, so the crystal may be unstable against one.", "The hull is built from a list of measured and predicted phases of these elements, in the same method. Most of those were relaxed by a learned potential and then loosely by DFT, which in a few left the potential's cell as it was.", "The states at the Fermi level are averaged over about 0.1 eV.", "A label such as O1 counts that element's sites, in the structure's order.", "The formation energy is relative to fcc Ca, ferromagnetic hcp Gd and O₂ molecules.", "Our list of phases has no other structure of this formula, so none was compared.", "Without a U, r²SCAN can turn an insulating oxide or halide with moments into a metal.", "r²SCAN can choose the wrong magnetic order in a metal."], "caution": "Some of these results are doubtful; see the notes after them.", "structure": {"cell": {"a": 3.387, "c": 8.444}, "sites": [["Ca", "2d", "1/3", "2/3", 0.3371], ["Gd", "1a", 0, 0, 0], ["O", "1b", 0, 0, 0.5], ["O", "2d", "1/3", "2/3", 0.8279]], "relaxed_in": "r²SCAN", "before_relaxation": {"source": "a calculated one from the Open Quantum Materials Database", "space_group": "P-3m1", "cell": {"a": 3.372, "c": 8.373}, "sites": [["Ca", "2d", "1/3", "2/3", 0.3368], ["Gd", "1a", 0, 0, 0], ["O", "1b", 0, 0, 0.5], ["O", "2d", "1/3", "2/3", 0.8292]]}}, "values": {"formation_energy_eV_per_atom": -3.107, "energy_above_hull_meV_per_atom": 73, "cohesive_energy_eV_per_atom": 5.89, "band_gap_eV": 0.0, "states_at_fermi_level_per_eV_per_atom": 0.17, "unenhanced_sommerfeld_coefficient_mJ_per_K2_per_mol_of_atoms": 0.4, "density_g_per_cm3": 5.65, "volume_Å3_per_atom": 13.98, "magnetic_order": "antiferromagnetic", "kind_of_order_is_decided_in_this_method": true, "net_moment_μB_per_formula_unit": 0.0, "dimensions_of_bonding": 3, "is_polar": false, "nearest_neighbours_Å": {"Ca–O": 2.39, "Gd–O": 2.44}, "neighbours": {"Ca": "6 O (3 at 2.39 and 3 at 2.40 Å) [CaO₆ octahedron]", "Gd": "6 O at 2.44 Å [GdO₆ octahedron]", "O1": "6 Ca at 2.39 Å", "O2": "3 Ca at 2.40 Å and 3 Gd at 2.44 Å"}, "shortest_distances_of_other_pairs_Å": {"Ca–Ca": 3.38, "Gd–Gd": 3.39, "Ca–Gd": 3.45}, "lowest_mixture_of_other_formulas": [{"formula": "CaO", "space_group": "Fm-3m", "share_of_atoms": 0.667, "formation_energy_eV_per_atom": -3.219, "structure_is_from": "the Materials Project"}, {"formula": "Gd2O3", "space_group": "Ia-3", "share_of_atoms": 0.278, "formation_energy_eV_per_atom": -3.722, "structure_is_from": "the Materials Project"}, {"formula": "Gd", "share_of_atoms": 0.056}], "energy_above_that_mixture_meV_per_atom": 73}, "notes_on_the_results": {"notes": ["Through its 6 O, Ca shares edges with 9 Ca and 3 Gd, and corners with 3 Ca (Ca–O–Ca 180°) and 3 Gd. Through its 6 O, Gd shares edges with 6 Ca and 6 Gd, and corners with 6 Ca.", "A non-collinear magnetic order, of which none was calculated, is likely to be lower.", "In its magnetic order, a distortion shifts atoms by up to 0.01 Å, which is averaged out in the structure that is given.", "Its electrons could fill whole bands, but these overlap the next by at least 1.11 eV."]}, "run_times": {"relaxation_and_ground_state": ["The learned potential PET-OMat, first guess at the structure, which DFT may not use (6 atoms): 7 s on 4 vCPUs (Intel Xeon).", "r²SCAN single point, 4 runs (spin-polarised): from 5 s (6 atoms, 144 k-points) to 11 s (12 atoms, 200 k-points, light settings) on 4 vCPUs (AMD EPYC), summing to 35 s.", "r²SCAN single point, 7 runs (spin-polarised): from 6 s (6 atoms, 1,125 k-points) to 23 s (24 atoms, 144 k-points, light settings) on 16 vCPUs (AMD EPYC), summing to 99 s.", "r²SCAN single point (24 atoms, 288 k-points, spin-polarised): 4 s on one H100 GPU.", "r²SCAN relaxation (6 atoms, 605 k-points, spin-polarised, 6 steps): 16 s on 4 vCPUs (AMD EPYC).", "r²SCAN relaxation, 2 runs (spin-polarised, 4 steps): 12 s (12 atoms, 240 k-points) and 23 s (24 atoms, 120 k-points) on 16 vCPUs (AMD EPYC).", "r²SCAN single point with band energies (24 atoms, 288 k-points, bands at 210 k-points, spin-polarised): 71 s on 16 vCPUs (AMD EPYC).", "Together these used 59 vCPU-minutes and 4 s of an H100."]}}